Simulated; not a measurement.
{"formula": "Sr2Cu9Al", "space_group": "Cmmm", "property": "orbital make-up of the electronic states", "method": {"name": "r²SCAN, with Löwdin's projections of the states", "program": "our DFT code", "known_error": "In our tests on 61 crystals, our DFT code and VASP agreed within 0.05 eV on a centre and 1 point on a share nine times in ten, but another choice of orbitals often changes a share by 10 to 60% of itself, and typically moves a centre by 0.1 eV, or by 0.3 for an early metal's d and 0.7 for a metal's p."}, "notes": ["Our DFT code projects the states on free atoms' orbitals, made orthogonal by Löwdin's method, and our own script averages over energy, so counts and shares are approximate.", "A shell's centre is the mean energy of the middle 80% of its filled states, over all its element's atoms, and its marks are the means around their 10% and 90% points. Its count includes its share of the bonds, so a formally empty shell has one too.", "Energies are from the Fermi level, and states are counted down to −12 eV, or −17 for Al 3p. A shell may have gaps between its marks, so its centre is a mean and needn't be a level. Weight in a distant band can pull a mark far out, and the centre too.", "Densities of states are of both spins, and are converged to about 5%, except beside narrow peaks and in dips. Those at the Fermi level are averaged over about 0.1 eV, so beside a steep edge they take in its tail.", "The empty d shell of Sr is projected on for the shares, and not for the counts.", "The d shell of Sr is wide enough to take in part of the neighbours' states, so its weight at the Fermi level can be too high."], "caution": "Some of these results are doubtful; see the notes after them.", "structure": {"cell": {"a": 5.318, "b": 9.029, "c": 8.015}, "sites": [["Sr", "4k", 0, 0, 0.2421], ["Cu", "2b", 0.5, 0, 0], ["Cu", "4e", 0.25, 0.25, 0], ["Cu", "4f", 0.25, 0.25, 0.5], ["Cu", "8n", 0, 0.3351, 0.248], ["Al", "2c", 0.5, 0, 0.5]], "relaxed_in": "r²SCAN", "starting_structure": "a calculated one, made by putting other elements into a structure from the Materials Project or the Crystallography Open Database and relaxing it with the learned potential PET-OMat"}, "values": {"filled_shells": {"Cu 3d": {"electrons_per_atom": 9.8, "centre_eV": -3.09, "lower_mark_eV": -4.1, "upper_mark_eV": -2.2}, "Al 3p": {"electrons_per_atom": 2.9, "centre_eV": -3.01, "lower_mark_eV": -5.9, "upper_mark_eV": -0.3}}, "states_at_the_fermi_level_per_eV_per_atom": 0.45, "mean_states_per_eV_per_atom_in_ranges_from_the_fermi_level": {"−1.5 to 0 eV": 0.35, "−0.3 to 0 eV": 0.43, "0 to 0.3 eV": 0.39, "0 to 1.5 eV": 0.42}, "shares_at_the_fermi_level_percent": {"Sr 4d": 26, "Cu 3d": 20, "Al 3p": 13, "the rest": 41}, "states_at_the_fermi_level_per_eV_per_atom_of_its_element": {"Sr 4d": 0.7, "Cu 3d": 0.12, "Al 3p": 0.72}}, "ground_state": {"method": "r²SCAN", "program": "our DFT code", "energy_above_hull_meV_per_atom": 23, "magnetic_order": "none"}, "notes_on_the_results": {"notes": ["Within 1.5 eV of the Fermi level the density of states, per eV and atom and averaged over about 0.1 eV, is highest (0.48) at +0.85 eV. Within 1.5 eV of the Fermi level it is lowest (0.28) at −1.00 eV.", "The rest of the states lies in shells that aren't named, such as most elements' outer s, or in no orbital, as between the atoms. At the Fermi level it is so large that the named shells are a poor description. Most metals' empty p shells aren't projected on, so their neighbours' counts and shares take in part of that weight."]}, "run_times": {"this_property": ["Our DFT code, r²SCAN single point with density of states, 2 runs (12 atoms, 320 k-points, 1,568-point k-mesh for the density of states): 41 to 42 s each on 16 vCPUs (AMD EPYC).", "Of these, the runs added for the analysis of the shells (methods run: r²SCAN) used 11 vCPU-minutes.", "Of these, the runs added for the analysis of the Fermi level (methods run: r²SCAN) used 11 vCPU-minutes.", "A calculation may also rest on runs that weren't added for it."]}}